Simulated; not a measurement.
{"formula": "LuHCl", "space_group": "R-3m", "property": "phonon-limited electrical resistivity", "method": {"name": "Harmonic phonons and their coupling to the electrons by linear response in r²SCAN, without spin–orbit coupling, and then the Boltzmann equation, whose result our own script scales to the converged plasma energy", "program": "dft", "known_error": "In our tests it gave 0.35 to 1.6 times the measured resistivities of 37 compounds, and typically 0.85 times."}, "notes": ["The mesh of phonons stands for a supercell 12 Å wide. The electrons' smearing of 0.4 eV, with which the phonons were calculated, can hide a weak charge-density wave. For the sums over the Fermi surface, the phonons and their coupling were interpolated onto a much denser mesh.", "The resistivity that is given without an axis is the inverse of the conductivity's mean over directions, the mean free path is a mean too, and the plasma energy a root mean square.", "The wire is a square one along the best of three directions at right angles, whose walls scatter every electron diffusely. Wires in other directions may differ: in our two tests on cubic metals, they gave up to 7% more in NiAl, and about twice as much in ReO₃.", "In our tests on 20 superconductors, λ in r²SCAN was typically 1.5 times the value inferred from experiment."], "caution": "Some of these results are doubtful; see the notes after them.", "values": {"resistivity_300K_microohm_cm": 94, "resistivity_by_axis_300K_microohm_cm": {"a": 63, "c": 3700}, "resistivity_rise_300K_percent_per_K": 0.37, "resistivity_77K_microohm_cm": 17, "resistivity_of_8nm_wire_along_best_of_three_axes_300K_microohm_cm": 110, "current_weighted_mean_free_path_300K_nm": 11, "drude_lifetime_300K_fs": 22, "electronic_thermal_conductivity_by_wiedemann_franz_300K_W_per_m_K": 7.8, "plasma_energy_eV": 1.5, "plasma_energy_by_axis_eV": {"a": 1.9, "c": 0.25}, "root_mean_square_fermi_speed_1e6_m_per_s": 0.29, "states_of_both_spins_at_fermi_level_per_eV_per_atom": 0.19, "electron_phonon_coupling_lambda": 0.2, "transport_electron_phonon_coupling": 0.24, "phonon_energy_below_which_half_of_the_transport_coupling_lies_meV": 13, "phonon_energy_below_which_half_of_the_resistivity_at_77K_lies_meV": 10}, "structure": {"cell": {"a": 3.61, "c": 26.827}, "sites": [["Lu", "6c", 0, 0, 0.1182], ["H", "6c", 0, 0, 0.1969], ["Cl", "6c", 0, 0, 0.3891]], "relaxed_in": "r²SCAN+rVV10", "starting_structure": "a calculated one from the Materials Project"}, "ground_state": {"method": "r²SCAN+rVV10", "program": "dft", "energy_above_hull_meV_per_atom": 0, "magnetic_order": "none"}, "notes_on_the_results": {"notes": ["The values aren't for the structure given, but for the one to which it relaxes again in r²SCAN without dispersion forces, where its volume is 4.5% larger and its cell's proportions change by 3%.", "The density of states is averaged over much less than 0.1 eV, and a mean over that range differs from it.", "In μΩ cm, the resistivity is 1207 times the transport coupling, λ_tr, over the square of the plasma energy in eV, times 0.89 for how fully 300 K excites the phonons, and times 0.86 for the rest: the current favours the states that scatter least, and the bands change within kT of the Fermi level. The rise with temperature and the value at 77 K are by Ziman's formula, which at 77 K lay 10 to 80% above the full Boltzmann equation in our tests.", "The mean free path isn't scaled to the converged plasma energy, and its convergence with the mesh for the Fermi surface wasn't checked. With an eighth of the points on the mesh for the Fermi surface, the resistivity comes out within 1%, and changes by up to 4% along single directions, and the wire's differs by under 1%. The full mesh's density of states is within 3% of the converged one. The phonons' own mesh wasn't refined. At q = (0, 0, 1.5) and q = (0.5, 0, 0.5) in the reciprocal axes of the cell that is given, where a distortion would double the primitive cell, the phonons are merely interpolated, so an instability there could be missed.", "The Fermi level lies on a narrow peak, where the density of states is 40% above its mean over about 0.2 eV either way. The smeared phonons don't feel that peak, and scattering would wash it out, so λ may be too high."]}, "run_times": {"this_property": ["r²SCAN single point (6 atoms, 100 k-points): 7 s on 4 vCPUs (Intel Xeon).", "r²SCAN relaxation (6 atoms, 432 k-points, 7 steps): 22 s on 4 vCPUs (Intel Xeon).", "r²SCAN relaxation (6 atoms, 1,024 k-points, 3 steps): 7 s on 16 vCPUs (AMD EPYC).", "r²SCAN DFPT electron–phonon coupling with its ground state, Boltzmann resistivity and Eliashberg equations (6 atoms, 432 k-points, 16-point q-mesh, 8,192-point fine k- and q-mesh): 8.9 min on 60 vCPUs (Intel Xeon).", "Together these used 9.0 vCPU-hours."]}}